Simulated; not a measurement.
{"formula": "Zn5Se4S", "space_group": "R3m", "property": "band gap", "method": {"name": "HSE06, without phonons or spin–orbit coupling, but for the values that name the coupling", "program": "dft", "known_error": "In our tests on 150 semiconductors to which it gave 1 to 4 eV, HSE06 missed the measured gap by 0.3 eV on average, and was up to about 1 eV too narrow in ionic ones."}, "notes": ["The change that spin–orbit coupling makes to the gap is from HSE06 made self-consistent with it.", "In our tests on 16 gaps under 4 eV, HSE06 with the coupling was 0.2 eV narrower than measured on average, and it can be 1 eV narrower in an ionic crystal."], "structure": {"cell": {"a": 3.967, "c": 48.601}, "sites": [["Zn", "3a", 0, 0, 0], ["Zn", "3a", 0, 0, 0.1978], ["Zn", "3a", 0, 0, 0.3956], ["Zn", "3a", 0, 0, 0.5988], ["Zn", "3a", 0, 0, 0.7968], ["Se", "3a", 0, 0, 0.1474], ["Se", "3a", 0, 0, 0.5484], ["Se", "3a", 0, 0, 0.7464], ["Se", "3a", 0, 0, 0.9494], ["S", "3a", 0, 0, 0.3476]], "relaxed_in": "r²SCAN", "starting_structure": "a calculated one from the Materials Project"}, "values": {"band_gap_eV": 2.46, "gap_type": "direct", "valence_top_at": "Γ", "conduction_bottom_at": "Γ", "least_direct_gap_eV": 2.46, "band_gap_with_spin_orbit_eV": 2.32, "least_direct_gap_with_spin_orbit_eV": 2.32}, "measured": ["Measured on ZnS0.2Se0.8 (P63mc): band gap 2.84 eV (nanostructure, UV-vis absorption edge)."], "ground_state": {"method": "r²SCAN", "program": "dft", "energy_above_hull_meV_per_atom": 8, "band_gap_eV": 1.89, "magnetic_order": "none"}, "run_times": {"this_property": ["HSE06 single point (10 atoms, 49 k-points): 30 s on 16 vCPUs (AMD EPYC).", "r²SCAN+SOC single point with band energies (10 atoms, 25 k-points, with a search for the band edges): 3.0 min on 16 vCPUs (Intel Xeon).", "HSE06+SOC single point (10 atoms, 49 k-points): 5.6 min on 16 vCPUs (AMD EPYC).", "Together these used 2.4 vCPU-hours."]}}